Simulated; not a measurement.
{"formula": "Sr3RhAmO6", "space_group": "R-3c", "property": "magnetic ordering temperature, exchange couplings and magnons", "method": {"name": "r²SCAN fit to collinear orders' energies, with a classical Monte Carlo", "program": "The DFT code and UppASD 6.0.2", "known_error": "Our tests had too few crystals with such spins to give its error."}, "notes": ["The couplings are from the energies of collinear orders, with the relaxed crystal held. 10 runs were made, in cells of up to 44 atoms. The k-meshes have 27 to 54 points.", "The Curie–Weiss temperature is much rougher than an ordering temperature, and can have the wrong sign where couplings compete.", "With the same couplings, quantum spins S would have mean-field and Curie–Weiss temperatures (S + 1)/S times as large as these classical ones.", "The remaining notes are on the crystal's structure and ground state.", "Nearly all the compounds of Am from which the hull is built are copies of like elements' compounds, so a missing competing phase is likelier than usual.", "A partly filled 5f shell has several states in r²SCAN, and a calculation can end in one that is up to 0.1 eV per atom above the lowest, with another gap and another ranking of the magnetic orders. In our tests against measurement, r²SCAN bound trivalent americium too weakly, by about 0.8 eV for each Am atom, and tetravalent by 0.4. So it can make americium divalent where it really isn't.", "The ground state's moments on americium are the spins alone, without the orbital moments that spin–orbit coupling brings. In trivalent americium, the usual kind, the orbital moment cancels the spin, so americium may really have no moment.", "r²SCAN puts the filled 5f levels of americium too high and the empty ones too low, so the real gap may be much wider than r²SCAN's, as it was by 1.5 to 2 eV in our tests of three dioxides.", "The ground state's two gaps alone don't show whether spin–orbit coupling has inverted the bands.", "With spin–orbit coupling a gap in r²SCAN is usually too narrow, unless the bands are inverted, so it needn't be nearer the real one than the gap without.", "r²SCAN can choose the wrong magnetic order, or give one to a crystal that really has none."], "caution": "Some of these results are doubtful; see the notes after them.", "structure": {"cell": {"a": 9.825, "c": 11.49}, "sites": [["Sr", "18e", 0.37, 0, 0.25], ["Rh", "6b", 0, 0, 0], ["Am", "6a", 0, 0, 0.25], ["O", "36f", 0.0239, 0.1824, 0.3924]], "relaxed_in": "r²SCAN", "starting_structure": "a guess, made by putting other elements into another crystal's structure, with its cell estimated from like compounds, by learned potentials and a fit to DFT's volumes"}, "values": {"neel_temperature_K": null}, "ground_state": {"method": "r²SCAN", "program": "dft", "energy_above_hull_meV_per_atom": 30, "magnetic_order": "antiferromagnetic"}, "notes_on_the_results": {"notes": ["Because of the f moments of Am, none of the figures below is given as a value.", "They are fitted to E = −Σ J e·e over pairs of unit vectors, so a positive J favours parallel spins. There are 3 couplings, out to 6.8 Å, which take in those of longer bonds. The fit misses the energies by 0.02 meV per spin, where those energies span 2.8 meV per spin. The spins are Am 6.0 μB, by the orders' net moments. Spin–orbit coupling is left out, and the functional describes the f moments of Am badly, so what follows may be far from the truth.", "The chief couplings in meV, each with the first atom's number of such neighbours and how their spins lie: Am–Am −1.26 (2 at 5.75 Å, opposed), −0.02 (6 at 5.99 Å, opposed), +0.06 (6 at 6.84 Å, parallel).", "All of one atom's couplings add up to: Am +3.04 meV. In such a sum each counts as positive where it favours this order. In the model, parallel spins lie 2.7 meV per spin above this order, with the structure held.", "In the model this order is stable against every small turn, so no spiral, canting or other order lies lower.", "In a classical Monte Carlo (UppASD) it orders at 6.0 K, against 12 K in mean field. The Curie–Weiss temperature is −8.8 K for these classical spins.", "Magnons, by UppASD's linear spin-wave theory without anisotropy: their band is 1.1 meV wide, and long waves travel at 0.78 km/s in the fastest direction and 0.24 in the slowest."]}, "run_times": {"this_property": ["r²SCAN single point, 2 runs (22 atoms, 54 k-points, spin-polarised): 77 to 93 s each on 4 vCPUs (Intel Xeon).", "r²SCAN single point, 8 runs (44 atoms, spin-polarised): from 28 s (3×3×3 k-mesh) to 92 s (30 k-points) on 16 vCPUs (Intel Xeon), summing to 9.6 min.", "UppASD, classical Heisenberg Monte Carlo temperature scan with the model's ground state and spin waves (2 spins and 14 couplings per cell, supercells of some thousands of spins): 17 s on 16 vCPUs (AMD EPYC).", "Together these used 2.8 vCPU-hours."]}}